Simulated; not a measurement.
{"formula": "Ca3TeO6", "space_group": "P2_1/c", "property": "shifts of the vibrations at Γ with pressure", "method": {"name": "harmonic modes at Γ, from force constants by perturbation theory in r²SCAN, in cells with 2% less and more volume, with the shape and atoms relaxed", "program": "The DFT code, with our own scripts for the modes and their slopes", "known_error": "In our tests on 14 insulators without moments, half of 62 measured slopes, all under 10 cm⁻¹ per GPa, were met within 0.4, and nine in ten within 1.1."}, "notes": ["A Grüneisen parameter is −d ln ν/d ln V, and a slope is that times the frequency over the bulk modulus, both at zero pressure and 0 K.", "In our tests, two codes' Grüneisen parameters differed by up to 0.15 for lines above 170 cm⁻¹, and mostly by up to 0.4 for those from 90 to 150, and none under 90 was compared. For a line near 90 cm⁻¹ that pressure softens fast, they were −5.9 and −4.4.", "Polar modes are taken at their transverse frequencies.", "The cell's angles change too, so the axes' changes needn't add up to the volume's.", "The values leave out spin–orbit coupling.", "The remaining notes are on the crystal's structure and ground state.", "The gap in r²SCAN is typically 20 to 30% too narrow, by our tests."], "values": {"highest_mode_slope_cm-1_per_GPa": 5.6, "highest_mode_gruneisen_parameter": 0.98, "least_gruneisen_parameter_of_modes_from_50_cm-1": 0.3, "modes": [{"frequency_cm-1": 99, "symmetry": "Au", "allowed_in": "infrared", "gruneisen_parameter": 0.3, "slope_cm-1_per_GPa": 0.2, "kinetic_energy_and_motion": "Te 46%, O 33%, Ca 20%; shifts TeO₆ groups"}, {"frequency_cm-1": 106, "symmetry": "Bu", "allowed_in": "infrared", "gruneisen_parameter": 2.2, "slope_cm-1_per_GPa": 1.8, "kinetic_energy_and_motion": "Te 41%, O 40%, Ca 19%; shifts TeO₆ groups"}, {"frequency_cm-1": 121, "symmetry": "Ag", "allowed_in": "Raman", "gruneisen_parameter": 3.5, "slope_cm-1_per_GPa": 3.4, "kinetic_energy_and_motion": "Ca 54%, O 46%"}, {"frequency_cm-1": 134, "symmetry": "Bg", "allowed_in": "Raman", "gruneisen_parameter": 1.6, "slope_cm-1_per_GPa": 1.7, "kinetic_energy_and_motion": "O 71%, Ca 29%; turns TeO₆ groups"}, {"frequency_cm-1": 141, "symmetry": "Ag", "allowed_in": "Raman", "gruneisen_parameter": 2.5, "slope_cm-1_per_GPa": 2.8, "kinetic_energy_and_motion": "O 77%, Ca 23%; turns TeO₆ groups"}, {"frequency_cm-1": 150, "symmetry": "Au", "allowed_in": "infrared", "gruneisen_parameter": 0.7, "slope_cm-1_per_GPa": 0.8, "kinetic_energy_and_motion": "Ca 53%, Te 32%, O 15%"}, {"frequency_cm-1": 153, "symmetry": "Au", "allowed_in": "infrared", "gruneisen_parameter": 1.8, "slope_cm-1_per_GPa": 2.2, "kinetic_energy_and_motion": "Ca 66%, Te 22%"}, {"frequency_cm-1": 167, "symmetry": "Bu", "allowed_in": "infrared", "gruneisen_parameter": 1.8, "slope_cm-1_per_GPa": 2.4, "kinetic_energy_and_motion": "Ca 78%"}, {"frequency_cm-1": 173, "symmetry": "Bu", "allowed_in": "infrared", "gruneisen_parameter": 1.82, "slope_cm-1_per_GPa": 2.5, "kinetic_energy_and_motion": "Ca 70%, Te 18%"}, {"frequency_cm-1": 180, "symmetry": "Au", "allowed_in": "infrared", "gruneisen_parameter": 1.65, "slope_cm-1_per_GPa": 2.4, "kinetic_energy_and_motion": "Ca 70%, Te 20%"}, {"frequency_cm-1": 190, "symmetry": "Ag", "allowed_in": "Raman", "gruneisen_parameter": 1.49, "slope_cm-1_per_GPa": 2.2, "kinetic_energy_and_motion": "Ca 93%"}, {"frequency_cm-1": 192, "symmetry": "Bg", "allowed_in": "Raman", "gruneisen_parameter": 1.55, "slope_cm-1_per_GPa": 2.4, "kinetic_energy_and_motion": "Ca 70%, O 30%"}, {"frequency_cm-1": 204, "symmetry": "Bu", "allowed_in": "infrared", "gruneisen_parameter": 1.59, "slope_cm-1_per_GPa": 2.6, "kinetic_energy_and_motion": "Ca 55%, O 33%"}, {"frequency_cm-1": 205, "symmetry": "Bg", "allowed_in": "Raman", "gruneisen_parameter": 1.32, "slope_cm-1_per_GPa": 2.2, "kinetic_energy_and_motion": "O 64%, Ca 36%; turns TeO₆ groups"}, {"frequency_cm-1": 215, "symmetry": "Bg", "allowed_in": "Raman", "gruneisen_parameter": 2.07, "slope_cm-1_per_GPa": 3.5, "kinetic_energy_and_motion": "Ca 53%, O 47%"}, {"frequency_cm-1": 217, "symmetry": "Au", "allowed_in": "infrared", "gruneisen_parameter": 1.83, "slope_cm-1_per_GPa": 3.2, "kinetic_energy_and_motion": "Ca 71%, O 24%"}, {"frequency_cm-1": 231, "symmetry": "Au", "allowed_in": "infrared", "gruneisen_parameter": 1.96, "slope_cm-1_per_GPa": 3.6, "kinetic_energy_and_motion": "Ca 75%, Te 21%"}, {"frequency_cm-1": 242, "symmetry": "Ag", "allowed_in": "Raman", "gruneisen_parameter": 1.56, "slope_cm-1_per_GPa": 3.0, "kinetic_energy_and_motion": "O 68%, Ca 32%; turns TeO₆ groups"}, {"frequency_cm-1": 242, "symmetry": "Bu", "allowed_in": "infrared", "gruneisen_parameter": 2.21, "slope_cm-1_per_GPa": 4.3, "kinetic_energy_and_motion": "Ca 84%"}, {"frequency_cm-1": 248, "symmetry": "Au", "allowed_in": "infrared", "gruneisen_parameter": 0.45, "slope_cm-1_per_GPa": 0.9, "kinetic_energy_and_motion": "O 78%, Ca 17%; bends TeO₆ groups"}, {"frequency_cm-1": 255, "symmetry": "Ag", "allowed_in": "Raman", "gruneisen_parameter": 1.75, "slope_cm-1_per_GPa": 3.6, "kinetic_energy_and_motion": "Ca 75%, O 25%"}, {"frequency_cm-1": 258, "symmetry": "Bg", "allowed_in": "Raman", "gruneisen_parameter": 1.59, "slope_cm-1_per_GPa": 3.3, "kinetic_energy_and_motion": "Ca 62%, O 38%"}, {"frequency_cm-1": 268, "symmetry": "Bu", "allowed_in": "infrared", "gruneisen_parameter": 1.25, "slope_cm-1_per_GPa": 2.7, "kinetic_energy_and_motion": "Ca 84%"}, {"frequency_cm-1": 284, "symmetry": "Au", "allowed_in": "infrared", "gruneisen_parameter": 1.66, "slope_cm-1_per_GPa": 3.8, "kinetic_energy_and_motion": "Ca 66%, O 29%"}, {"frequency_cm-1": 284, "symmetry": "Bg", "allowed_in": "Raman", "gruneisen_parameter": 2.0, "slope_cm-1_per_GPa": 4.5, "kinetic_energy_and_motion": "O 60%, Ca 40%"}, {"frequency_cm-1": 291, "symmetry": "Ag", "allowed_in": "Raman", "gruneisen_parameter": 1.73, "slope_cm-1_per_GPa": 4.0, "kinetic_energy_and_motion": "O 81%, Ca 19%; turns TeO₆ groups"}, {"frequency_cm-1": 297, "symmetry": "Bu", "allowed_in": "infrared", "gruneisen_parameter": 1.19, "slope_cm-1_per_GPa": 2.8, "kinetic_energy_and_motion": "Ca 58%, O 34%"}, {"frequency_cm-1": 299, "symmetry": "Au", "allowed_in": "infrared", "gruneisen_parameter": 1.34, "slope_cm-1_per_GPa": 3.2, "kinetic_energy_and_motion": "O 53%, Ca 44%"}, {"frequency_cm-1": 308, "symmetry": "Bu", "allowed_in": "infrared", "gruneisen_parameter": 0.85, "slope_cm-1_per_GPa": 2.1, "kinetic_energy_and_motion": "O 70%, Ca 15%; bends TeO₆ groups"}, {"frequency_cm-1": 320, "symmetry": "Au", "allowed_in": "infrared", "gruneisen_parameter": 1.51, "slope_cm-1_per_GPa": 3.9, "kinetic_energy_and_motion": "O 58%, Ca 37%"}, {"frequency_cm-1": 335, "symmetry": "Bu", "allowed_in": "infrared", "gruneisen_parameter": 1.13, "slope_cm-1_per_GPa": 3.0, "kinetic_energy_and_motion": "O 72%, Ca 16%; bends TeO₆ groups"}, {"frequency_cm-1": 347, "symmetry": "Au", "allowed_in": "infrared", "gruneisen_parameter": 1.61, "slope_cm-1_per_GPa": 4.5, "kinetic_energy_and_motion": "O 76%, Ca 16%; bends TeO₆ groups"}, {"frequency_cm-1": 373, "symmetry": "Bu", "allowed_in": "infrared", "gruneisen_parameter": 1.5, "slope_cm-1_per_GPa": 4.5, "kinetic_energy_and_motion": "O 69%, Ca 23%; bends TeO₆ groups"}, {"frequency_cm-1": 392, "symmetry": "Au", "allowed_in": "infrared", "gruneisen_parameter": 0.71, "slope_cm-1_per_GPa": 2.2, "kinetic_energy_and_motion": "O 65%, Te 30%; bends TeO₆ groups"}, {"frequency_cm-1": 398, "symmetry": "Bu", "allowed_in": "infrared", "gruneisen_parameter": 0.93, "slope_cm-1_per_GPa": 3.0, "kinetic_energy_and_motion": "O 67%, Te 25%; bends TeO₆ groups"}, {"frequency_cm-1": 406, "symmetry": "Ag", "allowed_in": "Raman", "gruneisen_parameter": 0.82, "slope_cm-1_per_GPa": 2.7, "kinetic_energy_and_motion": "O 97%; bends TeO₆ groups"}, {"frequency_cm-1": 413, "symmetry": "Bu", "allowed_in": "infrared", "gruneisen_parameter": 0.99, "slope_cm-1_per_GPa": 3.3, "kinetic_energy_and_motion": "O 67%, Te 27%; bends TeO₆ groups"}, {"frequency_cm-1": 423, "symmetry": "Bg", "allowed_in": "Raman", "gruneisen_parameter": 0.8, "slope_cm-1_per_GPa": 2.7, "kinetic_energy_and_motion": "O 95%; bends TeO₆ groups"}, {"frequency_cm-1": 439, "symmetry": "Ag", "allowed_in": "Raman", "gruneisen_parameter": 0.9, "slope_cm-1_per_GPa": 3.1, "kinetic_energy_and_motion": "O 100%; bends TeO₆ groups"}, {"frequency_cm-1": 448, "symmetry": "Au", "allowed_in": "infrared", "gruneisen_parameter": 0.81, "slope_cm-1_per_GPa": 2.9, "kinetic_energy_and_motion": "O 64%, Te 22%; bends TeO₆ groups"}, {"frequency_cm-1": 450, "symmetry": "Ag", "allowed_in": "Raman", "gruneisen_parameter": 0.94, "slope_cm-1_per_GPa": 3.4, "kinetic_energy_and_motion": "O 100%; bends TeO₆ groups"}, {"frequency_cm-1": 454, "symmetry": "Bg", "allowed_in": "Raman", "gruneisen_parameter": 1.02, "slope_cm-1_per_GPa": 3.7, "kinetic_energy_and_motion": "O 98%; bends TeO₆ groups"}, {"frequency_cm-1": 457, "symmetry": "Bu", "allowed_in": "infrared", "gruneisen_parameter": 0.73, "slope_cm-1_per_GPa": 2.6, "kinetic_energy_and_motion": "O 73%, Te 16%; bends TeO₆ groups"}, {"frequency_cm-1": 471, "symmetry": "Bg", "allowed_in": "Raman", "gruneisen_parameter": 0.88, "slope_cm-1_per_GPa": 3.3, "kinetic_energy_and_motion": "O 100%; bends TeO₆ groups"}, {"frequency_cm-1": 489, "symmetry": "Au", "allowed_in": "infrared", "gruneisen_parameter": 0.91, "slope_cm-1_per_GPa": 3.6, "kinetic_energy_and_motion": "O 82%; bends TeO₆ groups"}, {"frequency_cm-1": 583, "symmetry": "Ag", "allowed_in": "Raman", "gruneisen_parameter": 1.31, "slope_cm-1_per_GPa": 6.1, "kinetic_energy_and_motion": "O 100%; stretches Te–O antisymmetrically"}, {"frequency_cm-1": 601, "symmetry": "Ag", "allowed_in": "Raman", "gruneisen_parameter": 1.22, "slope_cm-1_per_GPa": 5.8, "kinetic_energy_and_motion": "O 100%; stretches Te–O antisymmetrically"}, {"frequency_cm-1": 604, "symmetry": "Bg", "allowed_in": "Raman", "gruneisen_parameter": 1.2, "slope_cm-1_per_GPa": 5.8, "kinetic_energy_and_motion": "O 100%; stretches Te–O antisymmetrically"}, {"frequency_cm-1": 619, "symmetry": "Bu", "allowed_in": "infrared", "gruneisen_parameter": 1.32, "slope_cm-1_per_GPa": 6.5, "kinetic_energy_and_motion": "O 92%; stretches Te–O antisymmetrically"}, {"frequency_cm-1": 626, "symmetry": "Au", "allowed_in": "infrared", "gruneisen_parameter": 1.29, "slope_cm-1_per_GPa": 6.5, "kinetic_energy_and_motion": "O 92%; stretches Te–O antisymmetrically"}, {"frequency_cm-1": 631, "symmetry": "Bu", "allowed_in": "infrared", "gruneisen_parameter": 1.31, "slope_cm-1_per_GPa": 6.6, "kinetic_energy_and_motion": "O 91%; stretches Te–O antisymmetrically"}, {"frequency_cm-1": 637, "symmetry": "Au", "allowed_in": "infrared", "gruneisen_parameter": 1.23, "slope_cm-1_per_GPa": 6.2, "kinetic_energy_and_motion": "O 87%; stretches Te–O antisymmetrically"}, {"frequency_cm-1": 661, "symmetry": "Bu", "allowed_in": "infrared", "gruneisen_parameter": 1.08, "slope_cm-1_per_GPa": 5.7, "kinetic_energy_and_motion": "O 91%; stretches Te–O antisymmetrically"}, {"frequency_cm-1": 664, "symmetry": "Au", "allowed_in": "infrared", "gruneisen_parameter": 1.06, "slope_cm-1_per_GPa": 5.6, "kinetic_energy_and_motion": "O 89%; stretches Te–O antisymmetrically"}, {"frequency_cm-1": 670, "symmetry": "Bg", "allowed_in": "Raman", "gruneisen_parameter": 1.1, "slope_cm-1_per_GPa": 5.9, "kinetic_energy_and_motion": "O 98%; stretches Te–O antisymmetrically"}, {"frequency_cm-1": 721, "symmetry": "Ag", "allowed_in": "Raman", "gruneisen_parameter": 0.99, "slope_cm-1_per_GPa": 5.7, "kinetic_energy_and_motion": "O 100%; stretches Te–O symmetrically"}, {"frequency_cm-1": 722, "symmetry": "Bg", "allowed_in": "Raman", "gruneisen_parameter": 0.98, "slope_cm-1_per_GPa": 5.6, "kinetic_energy_and_motion": "O 100%; stretches Te–O symmetrically"}], "bulk_modulus_GPa": 125, "percent_change_of_axes_for_1_percent_of_volume": {"a": 0.34, "b": 0.28, "c": 0.39}}, "structure": {"cell": {"a": 5.566, "b": 5.812, "c": 9.742, "beta": 124.55}, "sites": [["Ca", "2a", 0, 0, 0], ["Ca", "4e", 0.2288, 0.0549, 0.745], ["Te", "2d", 0.5, 0, 0.5], ["O", "4e", 0.1689, 0.1784, 0.4505], ["O", "4e", 0.26, 0.7258, 0.43], ["O", "4e", 0.3885, 0.0542, 0.2752]], "relaxed_in": "r²SCAN", "starting_structure": "a calculated one from the Materials Project"}, "ground_state": {"method": "r²SCAN", "program": "dft", "energy_above_hull_meV_per_atom": 0, "magnetic_order": "none"}, "notes_on_the_results": {"notes": ["A separate calculation of its harmonic spectrum, by frozen waves, found no imaginary mode at its own wavevectors."]}, "run_times": {"this_property": ["r²SCAN relaxation in a fixed cell, 9 runs (20 atoms, 150 k-points): from 12 s (1 step) to 23 s (4 steps) on 16 vCPUs (AMD EPYC), summing to 2.4 min.", "r²SCAN DFPT Γ-point phonons with their ground state, 3 runs (20 atoms, 36 k-points): 32 to 43 s each on 16 vCPUs (AMD EPYC), summing to 1.9 min.", "Together these used 68 vCPU-minutes."]}}